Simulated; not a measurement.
{"formula": "Zr2MoPt", "space_group": "P4/mmm", "property": "relaxed structure and formation energy", "method": {"name": "r²SCAN", "program": "our DFT code", "known_error": "On alloys and other crystals with few anions or none in our tests, it missed measured formation enthalpies by 0.05 eV per atom and volumes by 1.5% on average. Its competing phases and elements may have used any of our builds. Put on one zero, their energies agreed within 0.13 meV per atom in nine of ten, but about one magnetic run in fifty ended in another state."}, "notes": ["A learned potential took the relaxation's first steps, and DFT finished it. No distortion of lower symmetry was looked for, except any that an order of spins or orbitals brings, so the crystal may be unstable against one.", "The values with spin–orbit coupling rest on a further run, with no atom moved. All the others leave it out. In our tests on six compounds, our DFT code and VASP differed by 0.01 eV per atom on average in the coupling's effect on the formation energy.", "The hull is built from a list of measured and predicted phases of these elements, in the same method. Most of those were relaxed by a learned potential and then loosely by DFT, which in a few left the potential's cell as it was.", "In our tests the cohesive energies of 22 transition metals missed by 0.4 eV per atom on average, and a compound carries its elements' errors in proportion.", "The states at the Fermi level are averaged over about 0.1 eV.", "The formation energy is relative to ω-Zr (lower in r²SCAN than its usual form), bcc Mo and fcc Pt."], "values": {"formation_energy_eV_per_atom": -0.621, "energy_above_hull_meV_per_atom": 38, "cohesive_energy_eV_per_atom": 6.29, "band_gap_eV": 0.0, "states_at_fermi_level_per_eV_per_atom": 0.63, "unenhanced_sommerfeld_coefficient_mJ_per_K2_per_mol_of_atoms": 1.48, "density_g_per_cm3": 10.64, "volume_Å3_per_atom": 18.47, "magnetic_order": "none", "formation_energy_with_spin_orbit_eV_per_atom": -0.61, "band_gap_with_spin_orbit_eV": 0.0, "states_at_fermi_level_with_spin_orbit_per_eV_per_atom": 0.64, "dimensions_of_bonding": 3, "is_polar": false, "nearest_neighbours_Å": {"Zr–Mo": 2.86, "Zr–Pt": 2.91}, "neighbours": {"Zr": "4 Mo at 2.86 Å, 4 Pt at 2.91 Å and 6 Zr (1 at 3.19, 1 at 3.34 and 4 at 3.36 Å)", "Mo": "8 Zr at 2.86 Å, 2 Pt at 3.26 Å and 4 Mo at 3.36 Å", "Pt": "8 Zr at 2.91 Å, 2 Mo at 3.26 Å and 4 Pt at 3.36 Å"}, "lowest_mixture_of_other_formulas": [{"formula": "ZrMo2", "space_group": "Fd-3m", "share_of_atoms": 0.375, "formation_energy_eV_per_atom": -0.13, "structure_is_from": "the Materials Project"}, {"formula": "Zr2Pt", "space_group": "I4/mcm", "share_of_atoms": 0.375, "formation_energy_eV_per_atom": -0.825, "structure_is_by_analogy": true}, {"formula": "ZrPt", "space_group": "Cmcm", "share_of_atoms": 0.25, "formation_energy_eV_per_atom": -1.207, "structure_is_from": "the Materials Project"}], "energy_above_that_mixture_meV_per_atom": 38}, "structure": {"cell": {"a": 3.365, "c": 6.525}, "sites": [["Zr", "2g", 0, 0, 0.2443], ["Mo", "1c", 0.5, 0.5, 0], ["Pt", "1d", 0.5, 0.5, 0.5]], "relaxed_in": "r²SCAN", "before_relaxation": {"source": "a calculated one from the Alexandria database", "space_group": "P4/mmm", "cell": {"a": 3.375, "c": 6.572}, "sites": [["Zr", "2g", 0, 0, 0.2431], ["Mo", "1c", 0.5, 0.5, 0], ["Pt", "1d", 0.5, 0.5, 0.5]]}}, "notes_on_the_results": {"notes": ["Another structure of this formula, one built by analogy with a form of Hf₂MoPt, in space group Fm-3m, lies 28 meV per atom above the crystal.", "No lower state came from starting with parallel or opposed spins."]}, "run_times": {"relaxation_and_ground_state": ["The learned potential PET-MAD, first guess at the structure, which DFT may not use (4 atoms): 10 s on 4 vCPUs (Intel Xeon).", "Our DFT code, r²SCAN single point, 11 runs: from 6 s (4 atoms, 512 k-points, light settings) to 18 s (8 atoms, 256 k-points, spin-polarised, light settings) on 4 vCPUs (AMD EPYC), summing to 1.9 min.", "Our DFT code, r²SCAN relaxation (4 atoms, 486 k-points, 5 steps): 11 s on 4 vCPUs (AMD EPYC).", "Our DFT code, r²SCAN relaxation (4 atoms, 2,744 k-points, 5 steps): 10 s on 16 vCPUs (AMD EPYC).", "Our DFT code, r²SCAN single point with band energies (4 atoms, 576 k-points, bands at 269 k-points): 12 s on 4 vCPUs (AMD EPYC).", "Our DFT code, r²SCAN single point with density of states (4 atoms, 1,728 k-points): 14 s on 4 vCPUs (AMD EPYC).", "Our DFT code, r²SCAN+SOC single point with density of states (4 atoms, 1,728 k-points): 12 s on 16 vCPUs (AMD EPYC).", "Together these used 16 vCPU-minutes."]}}